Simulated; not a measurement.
{"property": "core-level binding energies and their shifts (XPS)", "surface": "amorphous HfO₂ with 6.7 OH per nm²", "species": "SOCl2 (thionyl chloride), after a reaction on the surface. It is split into ClO2S (with O from the slab, bonded to the surface's Hf) and Cl (bonded to the surface's Hf). Within the adsorbate 1 S–Cl bond opened. Within the slab 1 Hf–O and 1 O–H bonds opened and 1 O–H bond formed.", "structure_from": "r²SCAN+rVV10 in our DFT code relaxed it, after a search with a learned potential. That search was for the whole adsorbate and met this product on the way, so other products may lie lower, and the barrier to it wasn't calculated. In that functional it lies at -1.93 eV from the clean slab and the free adsorbate.", "series": ["Core levels of the products of the adsorption of chlorinating gases on amorphous HfO₂ with 6.7 OH per nm², changing the gas", "Core levels of the products of the adsorption of compounds of S on amorphous HfO₂ with 6.7 OH per nm², changing the ligands"], "slab": "The slab was cut from a glass that the learned potential PET-MAD-S 1.6 quenched from the melt, and that r²SCAN+rVV10 relaxed to zero stress. Its lower part is held, and carries three split water molecules. That potential placed the water, and annealed the slab, and r²SCAN+rVV10 then chose among several forms. Here its cell has 64 O, 28 Hf, 14 H, S and 2 Cl in all, on 1.19 nm², which makes 0.84 of the added species per nm². This is one patch of 1.2 nm² of one glass, whose sites differ from each other and from other patches'.", "definition": "A binding energy is the energy that takes one electron out of that atom's core shell, with the other electrons relaxed and the nuclei held, as in the main line of an X-ray photoelectron spectrum (XPS). It counts from the clean face's vacuum level, with the substrate's own lines held where they are on the clean face, as spectra are aligned in practice. A measured spectrum counts from the sample's Fermi level, and so lies several eV lower, so it's the distances between the lines here, the substrate's included, that compare with one. A shift is this line less the other, so that a positive one is a higher binding energy. Its initial-state part is the change in the depth of the shell's Kohn–Sham level without a hole, and its final-state part is the rest, which is negative where the hole is better screened. Satellites, multiplets and vibrations are left out.", "method": "Plane-wave PAW DFT in VASP 6.6.1, in r²SCAN, HSE06 and PBEsol, all on that one structure, with a cutoff of 450 eV, real-space projectors, Gaussian smearing of 0.05 eV, the Γ point, and the Coulomb kernel cut off across the vacuum. The PAW files are O, Hf_sv_GW, H, S_GW and Cl_GW. Each energy is the difference of two self-consistent total energies, with and without the hole (ΔSCF). The hole is spherical and has no spin, and the rest of the core is frozen. The runs have no spin. The electron leaves the slab. Our own classical correction turns the thin slab, with a hole in every cell, into a thick solid with one hole. It treats the hole as a charge in a layered dielectric (after Komsa and Pasquarello, Phys. Rev. Lett. 110, 095505, 2013), whose permittivity is the slab's own answer to a field in r²SCAN. With a hole the bands' fillings are held, with few or no empty bands, so VASP's warnings of too few bands and of their order are expected. The energy is minimised until a step gains under 3 meV, or for at most 16 steps (twice, if those still gain over 30), in PBEsol from the ground state's orbitals, and then in each other functional from the last one's. That aims at the state which grows out of the ground state, though where the hole pulls an empty level down, electrons can drift into it. Charges are Bader's, from critic2, and count the hole's own. They're only a rough guide to a shift, since a hole makes its atom's basin swell, and the border between two atoms of one element moves easily. So a species' gain of Bader electrons overstates what the hole draws from the slab, most of all where its atom is bonded to the surface. A bond here is a distance within about 0.4 Å of the sum of two covalent radii.", "scale": "The calculation gives only differences, so each functional is made to match one measured line of each element, which no shift depends on: Cl 2p3/2 at 207.39 eV in HCl gas (as given by Beach, 1985); S 2p3/2 at 170.2 eV in H2S gas (as given by Jolly, 1980); O 1s at 539.9 eV in H2O gas (as given by Ozaki et al., 2016); Hf 4f7/2 at 14.2 eV from the Fermi level in hafnium (as given by the X-Ray Data Booklet), with HSE06 made to match r²SCAN on HfCl4 gas instead. ", "known_errors": "Our lab check was on OH, water and small molecules on oxides, half of them on TiO₂. r²SCAN missed 14 measured shifts between two lines of one element in one sample by 0.30 eV on average, or 11% of their mean size (HSE06 by 0.31 eV and PBEsol by 0.29 eV), and by 1.1 at most, and had the right sign in 14 of the 14 of 0.2 eV or more. It missed 4 distances between lines of unlike elements by 0.34 eV on average, or 0.16% (HSE06 by 0.26 eV and PBEsol by 0.53 eV), and by 0.5 at most. That met our own marks. It had no case like this one, with such a species on this sort of substrate, so these values' errors may be larger. A transition metal's own line in a compound is less sure: r²SCAN missed 6 measured shifts of Ti, Cr, Fe and Co between gases by 0.45 eV on average, or 18% (HSE06 by 0.30 eV). The scale of Hf is set in a metallic crystal, and carries over to other materials less well. On such scales r²SCAN's binding energies of gases were off from measurements by -0.1 to +0.1 eV for Sn, -1.2 to -0.3 eV for Ti, -1.1 to -0.3 eV for Cr, +0.3 to +0.4 eV for Fe and +0.2 to +0.9 eV for Co (at most 0.3%), and no other element was tested. A distance between such a line and another element's has that error too, and shifts between like compounds should be surer. On the molecules by which we chose the PAW files, r²SCAN's shifts differed on average from those of all-electron PySCF, whose whole core relaxes, by 0.09 eV for Cl (3%; 7 molecules; 0.03 eV in the final-state part alone), 0.29 eV for S (6%; 6 molecules; 0.05 eV in the final-state part alone), 0.03 eV for O (2%; 8 molecules; 0.05 eV in the final-state part alone) and 0.04 eV for Hf (2%; 3 molecules; 0.25 eV in the final-state part alone). In tests on a few insulators and semiconductors, a line moved by 0.03 eV on average and 0.16 at most with the holes twice as far apart, at the same coverage (21 holes, in PBEsol); by 0.03 eV on average and 0.10 at most with a thicker slab (9 holes, in PBEsol); by 0.01 eV on average and 0.08 at most with a finer k-mesh (15 holes, in PBEsol); by 0.03 eV on average and 0.13 at most with a cutoff of 600 eV and exact projectors (9 holes, in r²SCAN). Between our thin slabs of one compound, the distance of the substrate's own lines from each other varies by up to about 0.4 eV (0.7 in SrTiO₃). No shift of a surface species from a free molecule was checked against measurements, and such a one also has the error of the face's vacuum level. The lines are for this coverage, and include the field of the species in the other cells. In three PBEsol tests outside metals, a quarter of the coverage moved a line by 0.14 to 0.37 eV, or 14 to 27% of the species' change to the vacuum level. A line also depends on its structure: bonds 0.02 Å shorter moved one molecule's Hf 4f by 0.22 eV.", "substrate": {"about": "Its own lines are of a hole on one atom near the clean slab's middle, which is only 6 Å under its outermost atoms, moved by their initial-state shifts to the mean of that element's atoms there.", "binding_energy_eV": {"Hf 4f7/2": {"r²SCAN": 20.53, "HSE06": 20.5, "PBEsol": 20.19}, "O 1s": {"r²SCAN": 534.35, "HSE06": 534.35, "PBEsol": 534.51}}, "standard_deviation_of_those_atoms'_levels_in_r²SCAN_eV": {"Hf": 0.2, "O": 0.3}, "electronic_permittivity_in_the_slab's_middle_in_r²SCAN": 4.4, "change_of_the_vacuum_level_from_the_clean_face's_in_r²SCAN_eV": 0.8}, "lines": [{"line": "Cl 2p3/2", "atom": "Cl1", "which_is": "Cl, bonded to Hf of the surface", "atoms_like_it_with_itself": 1, "bond_lengths_ang": {"surface Hf": [2.81]}, "hydrogen_bonds": ["accepted from O, 2.39 Å from the H"], "height_over_the_clean_face's_outermost_heavy_atom_ang": -0.8, "binding_energy_eV": {"r²SCAN": 201.96, "HSE06": 201.95, "PBEsol": 202.03}, "shifts": [{"from": "free SOCl2's Cl bonded to S", "eV": {"r²SCAN": -4.47, "HSE06": -4.5, "PBEsol": -4.39}, "initial-state_part_in_r²SCAN_eV": -3.2, "final-state_part_in_r²SCAN_eV": -1.27}], "in_r²SCAN": {"bader_charge_without_and_with_the_hole_e": [-0.71, 0.01], "species'_gain_of_bader_electrons_with_the_hole": 0.21, "correction_for_the_hole's_images_already_included_eV": 2.73}}, {"line": "S 2p3/2", "atom": "S2", "which_is": "S in ClOS, bonded to O and Cl, and to O of the surface", "atoms_like_it_with_itself": 1, "bond_lengths_ang": {"O": [1.52], "Cl": [2.3], "surface O": [1.47]}, "hydrogen_bonds": ["accepted from O, 2.64 Å from the H"], "height_over_the_clean_face's_outermost_heavy_atom_ang": 0.2, "doubt": "Its energy was slow to settle, probably as electrons drifted into a level that the hole pulls down. So every functional's value may include some or all of that transfer, and a measured line may be split, or lie higher. ", "binding_energy_eV": {"r²SCAN": 171.45, "HSE06": 171.79, "PBEsol": 171.16}, "shifts": [{"from": "free SOCl2's S bonded to O and 2 Cl", "eV": {"r²SCAN": -2.94, "HSE06": -2.79, "PBEsol": -3.0}, "initial-state_part_in_r²SCAN_eV": -1.53, "final-state_part_in_r²SCAN_eV": -1.41}], "in_r²SCAN": {"bader_charge_without_and_with_the_hole_e": [2.23, 1.81], "species'_gain_of_bader_electrons_with_the_hole": 0.61, "correction_for_the_hole's_images_already_included_eV": 2.85}}, {"line": "O 1s", "atom": "O3", "which_is": "O in ClOS, bonded to S, and to Hf of the surface", "atoms_like_it_with_itself": 1, "bond_lengths_ang": {"S": [1.52], "surface Hf": [2.16]}, "height_over_the_clean_face's_outermost_heavy_atom_ang": -1.3, "binding_energy_eV": {"r²SCAN": 536.39, "HSE06": 536.41, "PBEsol": 536.37}, "shifts": [{"from": "the substrate's own line", "eV": {"r²SCAN": 2.04, "HSE06": 2.06, "PBEsol": 1.86}, "initial-state_part_in_r²SCAN_eV": 1.41, "final-state_part_in_r²SCAN_eV": 0.63}, {"from": "free SOCl2's O bonded to S", "eV": {"r²SCAN": -2.75, "HSE06": -2.65, "PBEsol": -2.83}, "initial-state_part_in_r²SCAN_eV": -1.44, "final-state_part_in_r²SCAN_eV": -1.31}], "in_r²SCAN": {"bader_charge_without_and_with_the_hole_e": [-1.32, -0.78], "species'_gain_of_bader_electrons_with_the_hole": 0.28, "correction_for_the_hole's_images_already_included_eV": 2.78}}, {"line": "Cl 2p3/2", "atom": "Cl4", "which_is": "Cl in ClOS, bonded to S", "atoms_like_it_with_itself": 1, "bond_lengths_ang": {"S": [2.3]}, "hydrogen_bonds": ["accepted from O, 2.08 Å from the H"], "height_over_the_clean_face's_outermost_heavy_atom_ang": 0.8, "binding_energy_eV": {"r²SCAN": 202.84, "HSE06": 202.88, "PBEsol": 202.85}, "shifts": [{"from": "free SOCl2's Cl bonded to S", "eV": {"r²SCAN": -3.58, "HSE06": -3.57, "PBEsol": -3.57}, "initial-state_part_in_r²SCAN_eV": -2.2, "final-state_part_in_r²SCAN_eV": -1.38}], "in_r²SCAN": {"bader_charge_without_and_with_the_hole_e": [-0.46, 0.12], "species'_gain_of_bader_electrons_with_the_hole": 0.24, "correction_for_the_hole's_images_already_included_eV": 2.94}}, {"line": "Hf 4f7/2", "atom": "Hf5", "which_is": "surface Hf bonded to 5 O, and to O and Cl of the species", "atoms_like_it_with_itself": 1, "bond_lengths_ang": {"O": [2.04, 2.09, 2.09, 2.15, 2.23], "species O": [2.16], "species Cl": [2.81]}, "height_over_the_clean_face's_outermost_heavy_atom_ang": -3.0, "binding_energy_eV": {"r²SCAN": 21.09, "HSE06": 21.1, "PBEsol": 20.7}, "shifts": [{"from": "the substrate's own line", "eV": {"r²SCAN": 0.57, "HSE06": 0.61, "PBEsol": 0.51}, "initial-state_part_in_r²SCAN_eV": 0.57, "final-state_part_in_r²SCAN_eV": 0.0}], "in_r²SCAN": {"bader_charge_without_and_with_the_hole_e": [2.66, 2.78], "correction_for_the_hole's_images_already_included_eV": 2.49}}, {"line": "O 1s", "atom": "O6", "which_is": "surface O bonded to S of the species", "atoms_like_it_with_itself": 1, "bond_lengths_ang": {"species S": [1.47]}, "hydrogen_bonds": ["accepted from O, 1.55 Å from the H"], "height_over_the_clean_face's_outermost_heavy_atom_ang": 0.9, "binding_energy_eV": {"r²SCAN": 536.37, "HSE06": 536.39, "PBEsol": 536.37}, "shifts": [{"from": "the substrate's own line", "eV": {"r²SCAN": 2.02, "HSE06": 2.04, "PBEsol": 1.86}, "initial-state_part_in_r²SCAN_eV": 1.21, "final-state_part_in_r²SCAN_eV": 0.81}], "in_r²SCAN": {"bader_charge_without_and_with_the_hole_e": [-1.29, -0.76], "correction_for_the_hole's_images_already_included_eV": 2.92}}, {"line": "O 1s", "atom": "O7", "which_is": "surface O bonded to 2 H and Hf", "atoms_like_it_with_itself": 1, "bond_lengths_ang": {"H": [0.97, 1.0], "Hf": [2.22]}, "hydrogen_bonds": ["donated to O, 1.55 Å from the H", "donated to S, 2.64 Å from the H"], "height_over_the_clean_face's_outermost_heavy_atom_ang": 0.3, "binding_energy_eV": {"r²SCAN": 538.37, "HSE06": 538.4, "PBEsol": 538.24}, "shifts": [{"from": "the substrate's own line", "eV": {"r²SCAN": 4.02, "HSE06": 4.05, "PBEsol": 3.73}, "initial-state_part_in_r²SCAN_eV": 2.13, "final-state_part_in_r²SCAN_eV": 1.89}], "in_r²SCAN": {"bader_charge_without_and_with_the_hole_e": [-1.3, -0.9], "correction_for_the_hole's_images_already_included_eV": 2.85}}], "agreement_of_the_functionals": {"shifts_whose_sign_they_agree_on": 8, "shifts_whose_sign_they_disagree_on": 0, "their_mean_span": "0.16 eV, or 6% of the shifts' mean size"}, "clean_face's_top_atoms'_binding_energies_in_r²SCAN_eV": ["O bonded to H and 2 Hf, 2.6 Å deep: 535.39", "O bonded to H and 2 Hf, 1.3 Å deep: 536.52", "Hf bonded to 6 O, 3.3 Å deep: 20.79", "O bonded to H and Hf, 1.5 Å deep: 535.20", "Hf bonded to 7 O, 3.3 Å deep: 20.74", "O bonded to 3 Hf, 3.4 Å deep: 534.43", "O bonded to 4 Hf, 3.5 Å deep: 533.94", "O bonded to 4 Hf, 3.2 Å deep: 534.44"], "structure": {"about": "In Å, with z along the outward normal. The atoms with lines are numbered, and the rest of the species and the slab's nearest atoms follow.", "cell_ang": [[11.045, 0.0, 0.0], [-0.301, 10.819, 0.0], [0.0, 0.0, 24.0]], "atoms": ["Cl1 0.00 0.00 0.00", "S2 -0.69 2.57 0.95", "O3 -1.02 2.79 -0.52", "Cl4 -0.48 4.78 1.57", "Hf5 -0.43 1.64 -2.25", "O6 -1.92 2.24 1.67", "O7 -3.28 0.17 1.06", "H -2.76 -0.55 1.44", "H -2.79 1.01 1.29", "O 1.59 1.86 -2.09", "H -1.50 5.44 -0.12", "O -1.14 1.87 -4.21", "O -2.22 0.59 -1.96", "O 0.33 -0.23 -2.99", "Hf -3.78 -0.33 -1.05", "O 0.00 3.75 -2.82", "H -1.67 -1.71 -0.14", "H -2.27 0.14 -2.90", "H -4.88 1.93 0.28", "O -2.59 -1.99 -0.29", "O -4.89 1.49 -0.57", "O -1.66 5.97 -0.93", "O -5.53 -1.45 -0.47", "Hf 2.30 0.17 -3.12", "H -6.19 -0.97 0.05", "Hf -0.55 3.68 -4.93", "Hf 2.21 3.63 -2.95", "O -2.18 -0.69 -4.09", "O 1.48 3.12 -4.90"]}, "run_times": ["the ground state of a slab in VASP, in PBEsol and then r²SCAN and then HSE06, with its answer to a field (109 atoms): 1,602 s on 16 vCPUs (AMD EPYC).", "a core hole of a slab in VASP, in PBEsol and then r²SCAN and then HSE06, 7 runs (109 atoms): 1,173 to 1,837 s each on 16 vCPUs (AMD EPYC, Intel Xeon)."]}